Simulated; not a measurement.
{"formula": "Y3CuSiS7", "space_group": "P6_3", "property": "point defect", "of": {"defect": "Y on Cu's site"}, "method": {"name": "r²SCAN supercell at one k-point, searched from several starting structures in PBEsol, corrected for its size, and set against HSE06's band edges", "program": "VASP 6.6.1, with our DFT code for the band edges and the permittivity, and pydefect 0.10.1 for the correction"}, "notes": ["Charges from +2 to 0 were calculated, in a supercell of 48 atoms whose images lie 9.9 Å apart. There, at one mean-value k-point, away from Γ, VASP relaxed eleven defect structures with PBEsol, and then, with r²SCAN, the best at each charge that the defect held. A relaxation stops, often at its first step in the second functional, once it is predicted to gain under 4 meV more in the first or 8 meV in the second, and that gain is counted. One that runs out of steps may have up to 50 meV left. The size correction (after Kumagai and Oba) uses a static permittivity of 14.5 to 17.0 by axis.", "Only the nearest neighbours are listed, so longer bonds may be left out. Where Y has a partly filled d shell, its levels are less sure, since r²SCAN misplaces such a shell. HSE06 often makes so wide a gap too narrow, by a few tenths of an eV or, in the widest, by over 2 eV, so levels may lie further from one edge or both than is given, and one just inside the true gap may be missed. The edges' error also passes into the formation energies of charged states, and of those with a shallow or localised carrier.", "The remaining notes are on the crystal's structure and ground state.", "r²SCAN puts Cu's and Ag's filled d levels too high, so such a compound's gap is typically 0.6 to 1.1 eV too narrow, and can close."], "caution": "Some of these results are doubtful; see the notes after them.", "values": {"host_band_gap_eV": 2.75, "stable_charges": [2, 1], "further_charges_may_be_stable": true, "transition_levels": [{"charges": "+2/+1", "above_valence_band_eV": null, "below_conduction_band_eV": null}], "formation_energy_with_fermi_level_at_valence_band_top_eV": {"+2": -0.82, "+1": null}, "formation_energy_with_fermi_level_in_mid_gap_eV": 1.93, "growth_for_these_energies": {"favours_the_defect": "most", "chemical_potentials_from_elements_at_0_K_eV": {"Y": -4.28, "Cu": -0.3}, "in_equilibrium_with": ["elemental Si", "solid Y₂S₃ (structure by analogy)", "solid Y₄Si₃S₁₂ (structure by analogy)"]}, "opposite_growth": {"chemical_potentials_from_elements_at_0_K_eV": {"Y": -6.04, "Cu": -0.57}, "in_equilibrium_with": ["elemental S", "solid CuS from the Materials Project", "solid Cu₃SiS₄ from Alexandria"], "adds_to_formation_energy_eV": 1.48}, "unpaired_electrons": {"+2": 0, "+1": 1}}, "structure": {"cell": {"a": 9.887, "c": 5.704}, "sites": [["Y", "6c", 0.1291, 0.3574, 0], ["Cu", "2a", 0, 0, 0.4558], ["Si", "2b", "1/3", "2/3", 0.5892], ["S", "2b", "1/3", "2/3", 0.2209], ["S", "6c", 0.0941, 0.2565, 0.4713], ["S", "6c", 0.1072, 0.5835, 0.7375]], "relaxed_in": "r²SCAN", "starting_structure": "a calculated one from the Materials Project"}, "ground_state": {"method": "r²SCAN", "program": "our DFT code", "energy_above_hull_meV_per_atom": 0, "magnetic_order": "none"}, "notes_on_the_results": {"notes": ["Aligned by the mean electrostatic potential, HSE06's valence-band top lies 0.52 eV below r²SCAN's, and its conduction-band bottom 0.15 eV above r²SCAN's, whose gap is 2.08 eV with the supercell's settings. Unless it is said below, a deep level stays put while those edges move, so its depth changes by that edge's shift.", "It isn't known whether the defect can turn negative.", "At a charge of +2, it has 6 S at 2.58 to 2.77 Å and 1 Cu at 2.67 Å, where Cu had 3 S at 2.22 Å and 1 Cu at 2.85 Å, and lies 1.1 Å off the site, and one Cu atom has moved 0.9 Å away from the defect's site. At a charge of +1 the defect has the localised electron. 32% of its orbital is on one Y, with 39% in all on three more Y nearby. The first Y's 6 bonds to S, of 2.58 to 2.77 Å, change by between −0.01 and +0.04 Å.", "The following capture's numbers are only for information, and aren't settled, since the energy of one of its two charges isn't. At a charge of +1 the defect can capture a hole from the valence-band top, which frees 2.36 eV. The atoms then move, by 1.9 amu^½ Å in mass-weighted distance, and give 0.29 eV to phonons, so the emission peaks at 2.08 eV. Of that relaxation, 0.15 eV is the correction for the cell's size, mostly for the ions' polarisation beyond it. The motion and its forces are only those within the cell. By the forces that set off that motion, the phonons' mean energy is 27 meV, and so the Huang–Rhys factor is 11. That makes the band 0.21 eV wide at half its height in the cold, and 0.30 eV at 300 K. The two states' parabolas cross 3.8 eV up, which is the classical barrier to capture without light. Any error in HSE06's gap passes into these energies.", "These further numbers aren't settled. By r²SCAN's own states, at +2, +1 and 0, without the trapped one, (+1/0) lies 0.04 eV below the conduction-band bottom.", "At a charge of +1 the electron is loosely trapped. In our tests such ones came out up to 1.1 eV deeper than in HSE06, so that charge's energy and levels aren't settled. Whether a charge more negative than +1 is stable isn't known, since that turns on an energy that this method can't give.", "These numbers aren't settled, and are only for information. With the Fermi level at the valence-band top, the formation energy came out at 1.54 eV at a charge of +1 and 4.25 eV or less at 0. A bound isn't a run's energy, but that of the next charge with a weakly bound carrier added. A localised carrier's energy is from an orbital of the distorted cell without it, and moves with its band edge from r²SCAN to HSE06. Counted from the valence-band top, the runs put the level (+2/+1) at 2.36 eV.", "With the Fermi level less than 0.41 eV above the valence-band top its energy is below zero, so it would form until it had pushed the Fermi level back. The supercell's shape and volume were held, and the strain around this Y reaches its images, so the formation energies may be too high or too low."], "on_the_method": {"known_error": "This sort of defect wasn't checked systematically, but donors' levels deeper than 0.1 eV were 0.4 eV from measured ones on average, and anion vacancies' 0.6 eV; formation energies were 0.5 eV off for Schottky and Frenkel pairs, nearly all in halides, and a like calculation of neutral oxygen vacancies was 0.8 eV off."}}, "run_times": {"this_property": ["Our DFT code, r²SCAN single point (24 atoms, 36 k-points): 24 s on 4 vCPUs (Intel Xeon).", "Our DFT code, HSE06 single point with band energies (24 atoms, 36 k-points, bands at 2 k-points): 3.7 min on 16 vCPUs (Intel Xeon).", "Our DFT code, r²SCAN single point with band energies (24 atoms, 45 k-points, bands at 4 k-points): 35 s on 4 vCPUs (Intel Xeon).", "Our DFT code, r²SCAN DFPT Γ-point phonons, permittivity and Born charges with their ground state (24 atoms, 45 k-points, further k-points of its own for the field's response): 1.9 min on 16 vCPUs (AMD EPYC).", "pydefect, finite-size charge corrections, 11 runs: 2 to 5 s each on 4 vCPUs (AMD EPYC), summing to 37 s.", "Its runs, timed or not, include those on the perfect crystal, and any on an element, but not those behind its hull of competing phases."]}}